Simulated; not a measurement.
{"formula": "Ba3(VO)2(PO4)4", "space_group": "P-1", "property": "point defect", "of": {"defect": "N on O's site", "site": ["O", "2i", 0.0543, 0.4826, 0.1317]}, "method": {"name": "HSE06 supercell at one k-point, with the atoms held where r²SCAN left them after a search in PBEsol, and corrected for its size", "program": "VASP 6.6.1, with our DFT code for the band gap and the permittivities, and pydefect 0.10.1 for the correction"}, "notes": ["Only the nearest neighbours are listed, so longer bonds may be left out.", "The remaining notes are on the crystal's structure and ground state.", "The gap in r²SCAN is typically 20 to 30% too narrow, by our tests."], "caution": "Some of these results are doubtful; see the notes after them.", "values": {"host_band_gap_eV": 3.22, "stable_charges": [3, 2, 1, -1], "transition_levels": [{"charges": "+3/+2", "above_valence_band_eV": 0.29, "below_conduction_band_eV": 2.93}, {"charges": "+2/+1", "above_valence_band_eV": 1.35, "below_conduction_band_eV": 1.87}, {"charges": "+1/-1", "above_valence_band_eV": 2.11, "below_conduction_band_eV": 1.11}]}, "structure": {"cell": {"a": 4.747, "b": 8.826, "c": 9.494, "alpha": 89.07, "beta": 77.82, "gamma": 79.05}, "sites": [["Ba", "1a", 0, 0, 0], ["Ba", "2i", 0.421, 0.7863, 0.412], ["V", "2i", 0.2522, 0.5998, 0.7682], ["P", "2i", 0.1906, 0.6288, 0.1348], ["P", "2i", 0.2879, 0.1492, 0.2873], ["O", "2i", -0.0031, 0.7548, 0.2378], ["O", "2i", 0.0055, 0.2041, 0.2263], ["O", "2i", 0.0543, 0.4826, 0.1317], ["O", "2i", 0.2042, 0.1006, 0.4431], ["O", "2i", 0.2399, 0.5433, 0.6098], ["O", "2i", 0.2689, 0.6865, 0.9831], ["O", "2i", 0.4417, 0.2886, 0.2932], ["O", "2i", 0.4748, 0.575, 0.1959], ["O", "2i", 0.4717, 0.0162, 0.1895]], "relaxed_in": "r²SCAN", "starting_structure": "a guess, made by putting other elements into another crystal's structure, and relaxing or resizing it with learned potentials"}, "ground_state": {"method": "r²SCAN", "program": "our DFT code", "energy_above_hull_meV_per_atom": 0, "magnetic_order": "none"}, "notes_on_the_results": {"notes": ["Charges from +3 to −1 were calculated, in a supercell of 81 atoms whose images lie 10.8 Å apart. There, at one mean-value k-point, away from Γ, VASP relaxed 17 defect structures with PBEsol, and then, with r²SCAN, the best at each charge that the defect held. A relaxation stops, often at its first step in the second functional, once it is predicted to gain under 4 meV more in the first or 8 meV in the second, and that gain is counted. One that runs out of steps may have up to 50 meV left. The size correction (after Kumagai and Oba) uses a static permittivity of 8.5 to 15.4 by axis. Of three sites it is on the one that is lowest at a charge of −1, by 0.77 and 1.05 eV in PBEsol. Its other charges were started only there, and on another site its levels may differ. Of the nine sites that O has, only three were calculated.", "VASP then ran HSE06 on five of the defect's structures and on the perfect cell, with the atoms held. Those are the states that were stable in r²SCAN or might become so, and the hybrid hasn't tested any other charge. The valence-band top is the perfect cell's highest level, moved by r²SCAN's step from its k-point to the true top, and the gap of 3.2 eV is HSE06's by our DFT code.", "As the Fermi level rises through the gap, the defect's charge goes from +3 to +2, then +1, then −1. (+3/+2) lies 0.29 eV above the valence-band top and 2.93 eV below the conduction-band bottom. (+2/+1) lies 1.35 eV above the valence-band top and 1.87 eV below the conduction-band bottom. (+1/−1) lies 2.11 eV above the valence-band top and 1.11 eV below the conduction-band bottom. It takes more than one electron at once (negative U), and there the charge 0 lies 0.12 eV higher.", "Counting from the valence-band top, the study from r²SCAN's energies, in the same gap, has (+3/+2) at 0.37 eV; (+2/+1) at 1.46 eV; (+1/0) at 1.99 eV; (0/−1) at 2.07 eV.", "At a charge of −1, it has 1 P at 1.59 Å and 1 V at 1.71 Å, where O had 1 P at 1.55 Å and 1 V at 1.83 Å. At a charge of +1, it has 1 O at 1.44 Å, 1 P at 1.71 Å and 1 V at 1.94 Å, where O had 1 P at 1.55 Å and 1 V at 1.83 Å, and lies 0.6 Å off the site. At a charge of +2, with one unpaired electron and 82% of the atoms' spin on one N and one O, it has 1 O at 1.32 Å, 1 P at 1.73 Å and 1 V at 2.00 Å, where O had 1 P at 1.55 Å and 1 V at 1.83 Å, and lies 0.5 Å off the site, and one O atom has moved 1.0 Å towards the defect's site. At a charge of +3, it has 1 O at 1.24 Å, where O had 1 P at 1.55 Å and 1 V at 1.83 Å (of which 1 V is now 2.10 Å away and 1 P is now 1.81 Å away), and lies 0.5 Å off the site, and one O atom has moved 1.1 Å towards the defect's site.", "At a charge of +3, HSE06 leaves a force of 1.8 eV/Å, net of any in the perfect cell, on an atom, so that state might gain up to some tenths of an eV by relaxing.", "That near the valence-band top, and at so high a charge, (+3/+2) may not lie in the gap at all, given the error of the correction for the cell's size.", "In the study in r²SCAN, the last hole at a charge of +3 is bound hardly more deeply, if at all, than one that traps itself in the perfect crystal, which gains 0.83 eV with its self-interaction avoided. So it may belong or pass to the host, and that charge may not be stable. In such a compound of V, HSE06's gap may be too wide as well as too narrow, and the levels' depths err with it."], "on_the_method": {"known_error": "Only two deep acceptors' levels were checked, which were 0.06 and 0.13 eV deeper than measured."}}, "run_times": {"this_property": ["Our DFT code, r²SCAN single point (27 atoms, 36 k-points): 8 s on 16 vCPUs (Intel Xeon).", "Our DFT code, HSE06 single point with band energies (27 atoms, 36 k-points, bands at 3 k-points): 7.8 min on 32 vCPUs (Intel Xeon).", "Our DFT code, r²SCAN single point with band energies (27 atoms, 63 k-points, bands at 4 k-points): 11 s on 16 vCPUs (Intel Xeon).", "Our DFT code, r²SCAN DFPT Γ-point phonons, permittivity and Born charges with their ground state (27 atoms, 48 k-points, further k-points of its own for the field's response): 2.3 min on 16 vCPUs (Intel Xeon).", "pydefect, finite-size charge corrections, 22 runs: 2 to 3 s each on 4 vCPUs, summing to 51 s.", "Its runs, timed or not, include those on the perfect crystal, and the semilocal search for the defect's structures."]}}